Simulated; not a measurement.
{"formula": "Cu2Au8Ga", "space_group": "C2/m", "property": "plasma frequency and Fermi velocity", "method": {"name": "r²SCAN", "program": "The DFT code and BoltzTraP2 26.3.1", "known_error": "In our tests on 28 metals, its plasma frequencies missed the measured ones by 13% in the median and were mostly too high, most of all in the magnets Fe and FeSn, at 1.7 and 2.6 times the measured."}, "notes": ["BoltzTraP2 interpolated the bands from 7082 irreducible k-points. The sums over the Fermi surface are at 300 K, without spin–orbit coupling. The plasma frequency is Drude's, unscreened. All electrons are taken to have one mean free path λ, which isn't calculated. Correlations that make electrons heavier are left out."], "values": {"plasma_frequency_eV": 6.88, "rms_fermi_velocity_1e5_m_per_s": 10.4, "resistivity_times_mean_free_path_1e-16_ohm_m2": 11.2, "lowest_plasma_frequency_eV": 6.72, "highest_plasma_frequency_eV": 7.0, "resistivity_times_mean_free_path_along_best_axis_1e-16_ohm_m2": 10.6, "resistivity_times_mean_free_path_along_worst_axis_1e-16_ohm_m2": 11.6}, "structure": {"cell": {"a": 14.003, "b": 4.178, "c": 6.489, "beta": 108.46}, "sites": [["Cu", "4i", 0.2792, 0, 0.3595], ["Au", "4i", 0.1021, 0, 0.4561], ["Au", "4i", 0.1769, 0, 0.9271], ["Au", "4i", 0.3491, 0, 0.7897], ["Au", "4i", 0.4556, 0, 0.2712], ["Ga", "2a", 0, 0, 0]], "relaxed_in": "r²SCAN", "starting_structure": "a calculated one from the Alexandria database"}, "ground_state": {"method": "r²SCAN", "program": "dft", "energy_above_hull_meV_per_atom": 32, "magnetic_order": "none"}, "notes_on_the_results": {"notes": ["The plasma frequency is 7.00 eV along b, 6.91 at 8° from [10−1] and 6.72 at 29° from the normal to the ab plane, with a root mean square of 6.88. On their own k-mesh, these sums have 0.27 states per eV and atom at the Fermi level.", "The resistivity times λ is 10.6 × 10⁻¹⁶ Ω m² along b, 11.3 at 12° from [10−1] and 11.6 at 30° from [101], with a harmonic mean of 11.2."]}, "run_times": {"this_property": ["r²SCAN single point with band energies, 18 runs (11 atoms, 270 k-points): from 25 s (bands at 121 k-points) to 89 s (bands at 320 k-points) on 16 vCPUs (Intel Xeon), summing to 14 min.", "BoltzTraP2, band interpolation and Boltzmann transport, 4 runs (11 atoms, 5 bands): from 9 s (896 irreducible k-points) to 35 s (2,577 irreducible k-points) on 4 vCPUs (AMD EPYC), summing to 67 s.", "BoltzTraP2, band interpolation and Boltzmann transport (11 atoms, 5 bands, 7,082 irreducible k-points): 2.0 min on 32 vCPUs (AMD EPYC).", "Together these used 4.9 vCPU-hours."]}}